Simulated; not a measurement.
{"series": "the step X–Y + HF → X–F + H–Y (X and Y are the bond's own atoms), at the bonds of one interface in a stack of SiO₂ on strained Si₀.₅Ge₀.₅(001), at interface 1, strained Si₀.₅Ge₀.₅(001) under SiO₂", "what_changes": "the bond", "about": "These values are gathered from the members' own records, and the series may have further members that aren't given here. A pair of members is compared in the methods that have both. The methods disagree on it if two put it in opposite orders, each by more than any stated margin, and it's otherwise too close to tell if one is within that margin. Signs are counted likewise. A percentage is null where the mean size is within the margin. Agreement between methods doesn't show that they're right.", "quantities": [{"quantity": "the barrier from the start, in eV", "methods_and_checks": ["Plane-wave PAW DFT, with waves that fade out about a cutoff of 510 eV and end at 561, the one k-point (¼, ¼, ¼) and 0.01 eV of Gaussian smearing. A learned potential proposed each route, and r²SCAN and HSE06 each relaxed its ends and its elastic band, unless a member's note says otherwise. The other hybrids are single points on HSE06's path, and the other functionals on r²SCAN's. Each member has its own lowest route, so the partner atoms can differ, as well as what the series changes. A route has a start and an end. Each is this route's own local minimum, with the reactants or the products side by side, and their lowest form can lie well under it. Against 10 measured activation energies of H₂'s reaction with dangling bonds and of the H's loss, with zero-point terms, HSE06 was 0.35 eV off on average (16% of their size). That missed our marks, but beat predicting no change between like cases. The others' mean misses were: HISS 0.36 eV (17%), r²SCAN 0.39 eV (18%). At the Si and Ge of a channel, its barriers counted from H₂ in the gas were on average 0.33 eV too low (21%), and its energies to free an H atom 0.48 eV too high (18%). Some of the measured barriers count from H₂ dissolved in the oxide, which could move that first error by 0.1 eV (6%) either way. Those are all in Si, SiGe, SiC or SiO₂, and no other material's, passivant's or step's energy was checked. On SiO₂ on strained Si₀.₅Ge₀.₅(001): The disorder of so small a cell leaves a built-in field of about 0.5 V/nm in the film, in HSE06, which shifts its levels with depth."], "members": [{"member": "one of the stack's own Si–O bonds, at Si104–O144, 0.6 Å into the Si₀.₅Ge₀.₅ from interface 1, strained Si₀.₅Ge₀.₅(001) under SiO₂", "HSE06": 1.0, "HISS": 1.06, "r²SCAN": 1.02, "r²SCAN+rVV10": 1.03, "RPBE": 0.93}, {"member": "one of the stack's own Si–O bonds, at Si131–O190, 0.8 Å into the amorphous SiO₂ from interface 1, strained Si₀.₅Ge₀.₅(001) under SiO₂", "note": "In HSE06 and r²SCAN the program warned that an end may lie above its minimum, which would make the barrier from it too low.", "HSE06": 1.68, "HISS": 1.76, "r²SCAN": 1.7, "r²SCAN+rVV10": 1.7, "RPBE": 1.63}], "agreement": {"margin": 0.05, "all methods": {"on_each_member's_sign": {"agree": 2, "disagree": 0}, "on_each_pair's_order": {"agree": 1, "disagree": 0}}, "HISS against HSE06": {"on_each_member's_sign": {"agree": 2, "disagree": 0}, "on_each_pair's_order": {"agree": 1, "disagree": 0}, "mean_difference": 0.07, "mean_absolute_difference_as_percent_of_the_mean_size": 5.2, "mean_absolute_difference_in_changes_between_members_as_percent_of_their_mean_size": 2.9}, "r²SCAN against HSE06": {"on_each_member's_sign": {"agree": 2, "disagree": 0}, "on_each_pair's_order": {"agree": 1, "disagree": 0}, "mean_difference": 0.02, "mean_absolute_difference_as_percent_of_the_mean_size": 1.5, "mean_absolute_difference_in_changes_between_members_as_percent_of_their_mean_size": 0.0}, "r²SCAN+rVV10 against HSE06": {"on_each_member's_sign": {"agree": 2, "disagree": 0}, "on_each_pair's_order": {"agree": 1, "disagree": 0}, "mean_difference": 0.025, "mean_absolute_difference_as_percent_of_the_mean_size": 1.9, "mean_absolute_difference_in_changes_between_members_as_percent_of_their_mean_size": 1.5}, "RPBE against HSE06": {"on_each_member's_sign": {"agree": 2, "disagree": 0}, "on_each_pair's_order": {"agree": 1, "disagree": 0}, "mean_difference": -0.06, "mean_absolute_difference_as_percent_of_the_mean_size": 4.5, "mean_absolute_difference_in_changes_between_members_as_percent_of_their_mean_size": 2.9}}}, {"quantity": "the reverse barrier, in eV", "methods_and_checks": ["Plane-wave PAW DFT, with waves that fade out about a cutoff of 510 eV and end at 561, the one k-point (¼, ¼, ¼) and 0.01 eV of Gaussian smearing. A learned potential proposed each route, and r²SCAN and HSE06 each relaxed its ends and its elastic band, unless a member's note says otherwise. The other hybrids are single points on HSE06's path, and the other functionals on r²SCAN's. Each member has its own lowest route, so the partner atoms can differ, as well as what the series changes. A route has a start and an end. Each is this route's own local minimum, with the reactants or the products side by side, and their lowest form can lie well under it. Against 10 measured activation energies of H₂'s reaction with dangling bonds and of the H's loss, with zero-point terms, HSE06 was 0.35 eV off on average (16% of their size). That missed our marks, but beat predicting no change between like cases. The others' mean misses were: HISS 0.36 eV (17%), r²SCAN 0.39 eV (18%). At the Si and Ge of a channel, its barriers counted from H₂ in the gas were on average 0.33 eV too low (21%), and its energies to free an H atom 0.48 eV too high (18%). Some of the measured barriers count from H₂ dissolved in the oxide, which could move that first error by 0.1 eV (6%) either way. Those are all in Si, SiGe, SiC or SiO₂, and no other material's, passivant's or step's energy was checked. On SiO₂ on strained Si₀.₅Ge₀.₅(001): The disorder of so small a cell leaves a built-in field of about 0.5 V/nm in the film, in HSE06, which shifts its levels with depth."], "members": [{"member": "one of the stack's own Si–O bonds, at Si104–O144, 0.6 Å into the Si₀.₅Ge₀.₅ from interface 1, strained Si₀.₅Ge₀.₅(001) under SiO₂", "HSE06": 0.47, "HISS": 0.53, "r²SCAN": 0.42, "r²SCAN+rVV10": 0.41, "RPBE": 0.32}, {"member": "one of the stack's own Si–O bonds, at Si131–O190, 0.8 Å into the amorphous SiO₂ from interface 1, strained Si₀.₅Ge₀.₅(001) under SiO₂", "note": "In HSE06 and r²SCAN the program warned that an end may lie above its minimum, which would make the barrier from it too low.", "HSE06": 0.38, "HISS": 0.41, "r²SCAN": 0.39, "r²SCAN+rVV10": 0.4, "RPBE": 0.32}], "agreement": {"margin": 0.05, "all methods": {"on_each_member's_sign": {"agree": 2, "disagree": 0}, "on_each_pair's_order": {"agree": 0, "disagree": 0, "too_close_to_tell": 1}}, "HISS against HSE06": {"on_each_member's_sign": {"agree": 2, "disagree": 0}, "on_each_pair's_order": {"agree": 1, "disagree": 0}, "mean_difference": 0.045, "mean_absolute_difference_as_percent_of_the_mean_size": 10.6, "mean_absolute_difference_in_changes_between_members_as_percent_of_their_mean_size": 33.3}, "r²SCAN against HSE06": {"on_each_member's_sign": {"agree": 2, "disagree": 0}, "on_each_pair's_order": {"agree": 0, "disagree": 0, "too_close_to_tell": 1}, "mean_difference": -0.02, "mean_absolute_difference_as_percent_of_the_mean_size": 7.1, "mean_absolute_difference_in_changes_between_members_as_percent_of_their_mean_size": 66.7}, "r²SCAN+rVV10 against HSE06": {"on_each_member's_sign": {"agree": 2, "disagree": 0}, "on_each_pair's_order": {"agree": 0, "disagree": 0, "too_close_to_tell": 1}, "mean_difference": -0.02, "mean_absolute_difference_as_percent_of_the_mean_size": 9.4, "mean_absolute_difference_in_changes_between_members_as_percent_of_their_mean_size": 88.9}, "RPBE against HSE06": {"on_each_member's_sign": {"agree": 2, "disagree": 0}, "on_each_pair's_order": {"agree": 0, "disagree": 0, "too_close_to_tell": 1}, "mean_difference": -0.105, "mean_absolute_difference_as_percent_of_the_mean_size": 24.7, "mean_absolute_difference_in_changes_between_members_as_percent_of_their_mean_size": 100.0}}}, {"quantity": "the reaction energy, in eV", "methods_and_checks": ["Plane-wave PAW DFT, with waves that fade out about a cutoff of 510 eV and end at 561, the one k-point (¼, ¼, ¼) and 0.01 eV of Gaussian smearing. A learned potential proposed each route, and r²SCAN and HSE06 each relaxed its ends and its elastic band, unless a member's note says otherwise. The other hybrids are single points on HSE06's path, and the other functionals on r²SCAN's. Each member has its own lowest route, so the partner atoms can differ, as well as what the series changes. A route has a start and an end. Each is this route's own local minimum, with the reactants or the products side by side, and their lowest form can lie well under it. Against 10 measured activation energies of H₂'s reaction with dangling bonds and of the H's loss, with zero-point terms, HSE06 was 0.35 eV off on average (16% of their size). That missed our marks, but beat predicting no change between like cases. The others' mean misses were: HISS 0.36 eV (17%), r²SCAN 0.39 eV (18%). At the Si and Ge of a channel, its barriers counted from H₂ in the gas were on average 0.33 eV too low (21%), and its energies to free an H atom 0.48 eV too high (18%). Some of the measured barriers count from H₂ dissolved in the oxide, which could move that first error by 0.1 eV (6%) either way. Those are all in Si, SiGe, SiC or SiO₂, and no other material's, passivant's or step's energy was checked. On SiO₂ on strained Si₀.₅Ge₀.₅(001): The disorder of so small a cell leaves a built-in field of about 0.5 V/nm in the film, in HSE06, which shifts its levels with depth."], "members": [{"member": "one of the stack's own Si–O bonds, at Si104–O144, 0.6 Å into the Si₀.₅Ge₀.₅ from interface 1, strained Si₀.₅Ge₀.₅(001) under SiO₂", "HSE06": 0.52, "HISS": 0.53, "r²SCAN": 0.6, "r²SCAN+rVV10": 0.61, "RPBE": 0.61}, {"member": "one of the stack's own Si–O bonds, at Si131–O190, 0.8 Å into the amorphous SiO₂ from interface 1, strained Si₀.₅Ge₀.₅(001) under SiO₂", "note": "In HSE06 and r²SCAN the program warned that an end may lie above its minimum, which would make the barrier from it too low.", "HSE06": 1.3, "HISS": 1.36, "r²SCAN": 1.3, "r²SCAN+rVV10": 1.3, "RPBE": 1.31}], "agreement": {"margin": 0.05, "all methods": {"on_each_member's_sign": {"agree": 2, "disagree": 0}, "on_each_pair's_order": {"agree": 1, "disagree": 0}}, "HISS against HSE06": {"on_each_member's_sign": {"agree": 2, "disagree": 0}, "on_each_pair's_order": {"agree": 1, "disagree": 0}, "mean_difference": 0.035, "mean_absolute_difference_as_percent_of_the_mean_size": 3.8, "mean_absolute_difference_in_changes_between_members_as_percent_of_their_mean_size": 6.4}, "r²SCAN against HSE06": {"on_each_member's_sign": {"agree": 2, "disagree": 0}, "on_each_pair's_order": {"agree": 1, "disagree": 0}, "mean_difference": 0.04, "mean_absolute_difference_as_percent_of_the_mean_size": 4.4, "mean_absolute_difference_in_changes_between_members_as_percent_of_their_mean_size": 10.3}, "r²SCAN+rVV10 against HSE06": {"on_each_member's_sign": {"agree": 2, "disagree": 0}, "on_each_pair's_order": {"agree": 1, "disagree": 0}, "mean_difference": 0.045, "mean_absolute_difference_as_percent_of_the_mean_size": 4.9, "mean_absolute_difference_in_changes_between_members_as_percent_of_their_mean_size": 11.5}, "RPBE against HSE06": {"on_each_member's_sign": {"agree": 2, "disagree": 0}, "on_each_pair's_order": {"agree": 1, "disagree": 0}, "mean_difference": 0.05, "mean_absolute_difference_as_percent_of_the_mean_size": 5.5, "mean_absolute_difference_in_changes_between_members_as_percent_of_their_mean_size": 10.3}}}, {"quantity": "the top's height over the separated reactants, with the site neutral, any molecule in the gas and any carrier at the band edge of Si₀.₅Ge₀.₅, in eV", "methods_and_checks": ["Plane-wave PAW DFT, with waves that fade out about a cutoff of 510 eV and end at 561, the one k-point (¼, ¼, ¼) and 0.01 eV of Gaussian smearing. A learned potential proposed each route, and r²SCAN and HSE06 each relaxed its ends and its elastic band, unless a member's note says otherwise. The other hybrids are single points on HSE06's path, and the other functionals on r²SCAN's. Each member has its own lowest route, so the partner atoms can differ, as well as what the series changes. A route has a start and an end. Each is this route's own local minimum, with the reactants or the products side by side, and their lowest form can lie well under it. Against 10 measured activation energies of H₂'s reaction with dangling bonds and of the H's loss, with zero-point terms, HSE06 was 0.35 eV off on average (16% of their size). That missed our marks, but beat predicting no change between like cases. The others' mean misses were: HISS 0.36 eV (17%), r²SCAN 0.39 eV (18%). At the Si and Ge of a channel, its barriers counted from H₂ in the gas were on average 0.33 eV too low (21%), and its energies to free an H atom 0.48 eV too high (18%). Some of the measured barriers count from H₂ dissolved in the oxide, which could move that first error by 0.1 eV (6%) either way. Those are all in Si, SiGe, SiC or SiO₂, and no other material's, passivant's or step's energy was checked. On SiO₂ on strained Si₀.₅Ge₀.₅(001): The disorder of so small a cell leaves a built-in field of about 0.5 V/nm in the film, in HSE06, which shifts its levels with depth."], "members": [{"member": "one of the stack's own Si–O bonds, at Si104–O144, 0.6 Å into the Si₀.₅Ge₀.₅ from interface 1, strained Si₀.₅Ge₀.₅(001) under SiO₂", "HSE06": 1.24, "HISS": 1.27, "r²SCAN": 1.0, "r²SCAN+rVV10": 0.82, "RPBE": 1.51}, {"member": "one of the stack's own Si–O bonds, at Si131–O190, 0.8 Å into the amorphous SiO₂ from interface 1, strained Si₀.₅Ge₀.₅(001) under SiO₂", "note": "In HSE06 and r²SCAN the program warned that an end may lie above its minimum, which would make the barrier from it too low.", "HSE06": 1.69, "HISS": 1.7, "r²SCAN": 1.5, "r²SCAN+rVV10": 1.36, "RPBE": 2.0}], "agreement": {"margin": 0.05, "all methods": {"on_each_member's_sign": {"agree": 2, "disagree": 0}, "on_each_pair's_order": {"agree": 1, "disagree": 0}}, "HISS against HSE06": {"on_each_member's_sign": {"agree": 2, "disagree": 0}, "on_each_pair's_order": {"agree": 1, "disagree": 0}, "mean_difference": 0.02, "mean_absolute_difference_as_percent_of_the_mean_size": 1.4, "mean_absolute_difference_in_changes_between_members_as_percent_of_their_mean_size": 4.4}, "r²SCAN against HSE06": {"on_each_member's_sign": {"agree": 2, "disagree": 0}, "on_each_pair's_order": {"agree": 1, "disagree": 0}, "mean_difference": -0.215, "mean_absolute_difference_as_percent_of_the_mean_size": 14.7, "mean_absolute_difference_in_changes_between_members_as_percent_of_their_mean_size": 11.1}, "r²SCAN+rVV10 against HSE06": {"on_each_member's_sign": {"agree": 2, "disagree": 0}, "on_each_pair's_order": {"agree": 1, "disagree": 0}, "mean_difference": -0.375, "mean_absolute_difference_as_percent_of_the_mean_size": 25.6, "mean_absolute_difference_in_changes_between_members_as_percent_of_their_mean_size": 20.0}, "RPBE against HSE06": {"on_each_member's_sign": {"agree": 2, "disagree": 0}, "on_each_pair's_order": {"agree": 1, "disagree": 0}, "mean_difference": 0.29, "mean_absolute_difference_as_percent_of_the_mean_size": 19.8, "mean_absolute_difference_in_changes_between_members_as_percent_of_their_mean_size": 8.9}}}]}